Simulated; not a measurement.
{"formula": "Co2Ir", "space_group": "Immm", "property": "Bader charges", "method": {"name": "r²SCAN, with Bader's analysis of the density", "program": "our DFT code", "known_error": "In our tests on over 100 crystals, our DFT code's and VASP's mean charges of an element differed by 0.01 e in the median, and by about 0.3 e at most, in perchlorates, where our DFT code's match a calculation with all the electrons."}, "notes": ["A Bader charge is not an oxidation state: in a salt it's usually smaller, and in an alloy it also counts how the atoms share the space.", "Our own script averages the atoms' charges, and gives any maximum of the density on a bond between two like atoms of a non-metal or metalloid to those atoms.", "Electrons between the atoms, as in an electride, count as an atom's unless the density has a maximum there.", "The values leave out spin–orbit coupling.", "The remaining notes are on the crystal's structure and ground state.", "r²SCAN puts the magnetic metals Cr, Fe and Co too low in energy beside many of their compounds, so one that has been made can seem unstable, most of all where that element is among its competing phases.", "The magnetic orders were compared without spin–orbit coupling, which is strong on Ir, and can change which is lowest.", "r²SCAN can give a metal moments that are too large, or that the real one lacks, and can choose the wrong order."], "caution": "The crystal's structure or ground state is in some doubt; see the notes after the results.", "values": {"mean_charges_e": {"Co": 0.34, "Ir": -0.69}, "mean_basin_volumes_Å3": {"Co": 10.2, "Ir": 16.7}}, "structure": {"cell": {"a": 2.65, "b": 3.601, "c": 7.781}, "sites": [["Co", "4i", 0, 0, 0.3313], ["Ir", "2a", 0, 0, 0]], "relaxed_in": "r²SCAN", "starting_structure": "a calculated one from the Alexandria database"}, "ground_state": {"method": "r²SCAN", "program": "our DFT code", "energy_above_hull_meV_per_atom": 54, "magnetic_order": "ferromagnetic"}, "notes_on_the_results": {"notes": ["The remaining notes are on the crystal's structure and ground state.", "Another structure of this formula, one from Alexandria in space group Cm, lies 33 meV per atom below the crystal."]}, "run_times": {"this_property": ["Our DFT code, r²SCAN single point with Bader charges (3 atoms, 6,000 k-points, spin-polarised): 48 s on 16 vCPUs (Intel Xeon)."]}}